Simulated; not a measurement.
{"formula": "InGa3P4", "space_group": "P-43m", "property": "barrier to an ion's migration", "of": {"ion": "In", "charge": 3, "mechanism": "interstitial", "path": "the easiest"}, "method": {"name": "HSE06 in a supercell, on paths from nudged elastic bands in the learned potential PET-MAD", "program": "The DFT code, with UPET 0.3.1 and ASE 3.30 for the paths", "known_error": "In our tests on 21 barriers of charged defects in insulators, nearly all of them vacancies, HSE06 missed the measured one by 0.16 eV on average and was too low in 17, where r²SCAN missed by 0.13 eV; none of those had a charge of over 2, for which supercells err more."}, "notes": ["The barrier is the least energy, above the lowest form of one isolated interstitial, at which the hops that were found join into an endless path. The energy to make the interstitial, its binding to other defects, and zero-point motion are left out.", "The potential's own values, the hops' lengths and the size corrections come from structures that the learned potential PET-MAD relaxed and DFT didn't. The potential was trained on r²SCAN, and has no notion of charge.", "Each energy has its own size correction, for the strain between the defect and its periodic copies, which the potential finds in a cell of 256 atoms.", "HSE06 samples the supercell's whole zone with one special k-point.", "The search follows a limited number of forms and hops, and can miss a lower path.", "Fixed settings of the search for hops, unless a run says otherwise: BFGS relaxes the defect's forms to 0.015 eV/Å or for 150 steps, whichever comes first. A band starts with 5 to 9 images between its ends, and has springs of 1 eV/Å² and the improved tangent. FIRE moves it to 0.3 eV/Å or for 25 steps, and then, with its top image climbing and looser limits for the others, to 0.04 eV/Å or for 80 steps. A band that passes a resting place is split there. A top image that hasn't settled is then moved on its own, by BFGS. A hop is given up if its ends relax to other places, if over 0.12 eV/Å is left on its top image, or if an atom jumps over 2.2 Å between images. In a larger cell BFGS relaxes each form and saddle to 0.01 eV/Å or for 110 steps, with a saddle kept from moving along its band. Any band still running 120 minutes into the search is stopped, and so is any relaxation at 180 minutes.", "Fixed settings of DFT's correction of a hop: it takes up to 10 quasi-Newton steps, which start from the potential's force constants and move no atom over 0.2 Å. They end once the next is predicted to change the energy by under 0.02 eV, or 0.06 after the last that is allowed, and that change is added. A saddle whose first forces reach 0.15 eV/Å (rms) is also tested by a step off it, if any step is left. HSE06 takes its own such steps after the semilocal functional's, from that one's geometry and force constants wherever it has settled the cell.", "The remaining notes are on the crystal's structure and ground state.", "The gap in r²SCAN is typically 20 to 30% too narrow, by our tests."], "structure": {"cell": {"a": 5.566}, "sites": [["In", "1a", 0, 0, 0], ["Ga", "3c", 0, 0.5, 0.5], ["P", "4e", 0.2602, 0.2602, 0.2602]], "relaxed_in": "r²SCAN", "starting_structure": "an ordered model of a disordered alloy, made by putting other elements into a structure from the Materials Project or the Crystallography Open Database and relaxing it with the learned potential PET-OMat"}, "values": {"barrier_eV": 0.92, "path_crosses_the_crystal": "in all three directions", "hops_calculated_in_DFT": [{"between": "form A and form B", "length_Å": 2.39, "direction": "along ⟨111⟩", "saddle_above_the_lowest_form_eV": 0.92}, {"between": "form C and form B", "length_Å": 2.42, "direction": "along ⟨111⟩", "saddle_above_the_lowest_form_eV": 0.98}, {"between": "form B and form B", "atoms_move_by_Å": [2.4, 2.4], "saddle_above_the_lowest_form_eV": 1.05}], "energy_above_the_lowest_form_eV": {"form C": 0.0, "form A": 0.07}, "neighbours_of_the_moving_ion": {"at_the_limiting_saddle": "3 P at 2.49 Å and 2 Ga at 2.68 Å", "nearest_other_atom_there": "In at 2.79 Å", "nearest_P_there_had_they_not_moved": "2.29 to 2.40 Å"}, "size_correction_in_the_barrier_eV": 0.1, "by_the_learned_potential_alone": {"barrier_eV": 0.97, "energies_along_the_limiting_hop_without_size_correction_eV": [0.0, 0.18, 0.68, 0.97, 0.77, 0.35, 0.19], "limiting_hop_bows_by_Å": 0.0}}, "ground_state": {"method": "r²SCAN", "program": "dft", "energy_above_hull_meV_per_atom": 25, "magnetic_order": "none"}, "notes_on_the_results": {"notes": ["The supercell has 64 atoms and repeats every 11.1 Å, with the crystal's lattice held. The interstitial is made by adding In³⁺, against a uniform background charge, so no polaron goes with it. A real interstitial may take a lower charge than that. The lattice is r²SCAN's, and HSE06's own could give another barrier. The potential has no notion of charge, so its own energies may be those of another charge.", "As the potential relaxes it, without DFT, the interstitial can rest in several forms. Form A is at (0.00, 0.00, 0.50), with 4 P at 2.56 Å and 4 Ga at 2.93 Å. Form B, which is 0.23 eV higher, is at (0.25, 0.25, 0.75), with 3 Ga at 2.65 Å and 6 P at 2.81 to 2.89 Å. Form C, which is 0.10 eV higher, is at (0.50, 0.50, 0.50), with 4 P at 2.47 Å and 6 Ga at 2.96 Å.", "For comparison, r²SCAN by the DFT code puts the limiting saddle 0.85 eV above the same form of the interstitial, with the same correction for the cell's size, where HSE06 has 0.92.", "On the interstitial and the saddle as r²SCAN had relaxed them, HSE06 found forces of 0.05 and 0.06 eV/Å (rms), so small that the gain from relaxing was only estimated.", "In the supercell the potential has 0.96 eV for the saddle that limits its own easiest path, and on the same structures, with no atom moved, a second potential, PET-OMat, has 0.65 eV."]}, "run_times": {"this_property": ["HSE06 single point, 7 runs: from 9 s (8 atoms, 32 k-points) to 63 s (65 atoms, 1 k-point, charged cell) on 16 vCPUs (AMD EPYC), summing to 5.4 min.", "r²SCAN single point, 18 runs: from 6 s (8 atoms, 32 k-points) to 39 s (65 atoms, 1 k-point, charged cell) on 4 vCPUs, summing to 7.0 min.", "The learned potential PET-MAD, relaxations and nudged elastic bands for an interstitial's hops (65 atoms, at least 3 paths, minima and saddles relaxed again with 257 atoms): 1.7 min on 16 vCPUs (Intel Xeon).", "The learned potential PET-MAD, finite-difference Hessian to precondition DFT's steps, 5 runs (65 atoms): 44 to 48 s each on 4 vCPUs, summing to 3.8 min.", "Together these used 2.6 vCPU-hours."]}}